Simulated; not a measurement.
{"formula": "VSb2O5", "space_group": "Pnma", "property": "magnetic ground state among collinear orders", "method": {"name": "r²SCAN+U (U = 1 eV on V)", "program": "dft", "known_error": "On oxides and halides with a U in our tests, it told rightly whether a magnet has a net moment or is an antiferromagnet in 158 of 184, missed measured ordered moments by 0.3 μB on average, and gave an order to 10 of 11 that really have none. Its competing phases and elements may have used one too. Put on one zero, their energies agreed within 0.13 meV per atom in nine of ten, but about one magnetic run in fifty ended in another state."}, "notes": ["The moments are spins alone, and a site's is that within a sphere whose radius is about 0.4 of its atom's shortest bond.", "A label such as O1 counts that element's sites, in the structure's order.", "The values with spin–orbit coupling rest on a further run, with no atom moved and the spins started along c. All the others leave it out.", "A U can give moments to a compound with one d electron that really has none, as it does the metal SrVO₃, and VO₂, whose ions really pair."], "caution": "Some of these results are doubtful; see the notes after them.", "structure": {"cell": {"a": 5.511, "b": 17.935, "c": 4.875}, "sites": [["V", "4c", 0.1723, 0.25, 0.1208], ["Sb", "8d", 0.1777, 0.5891, 0.9678], ["O", "4c", 0.1586, 0.25, 0.7936], ["O", "8d", 0.0763, 0.6787, 0.7426], ["O", "8d", 0.1342, 0.0439, 0.1604]], "relaxed_in": "r²SCAN+U (U = 1 eV on V)", "starting_structure": "a measured one from the Crystallography Open Database"}, "values": {"magnetic_order": "antiferromagnetic", "kind_of_order_is_decided_in_this_method": true, "net_moment_μB_per_formula_unit": 0.0, "site_moments_μB": {"V": [0.69, -0.69], "O1": [0.11, -0.11]}, "with_spin_orbit": {"sizes_of_spin_moments_μB": {"V": 0.69}}, "without_it_on_the_same_k_points": {"sizes_of_spin_moments_μB": {"V": 0.69}}, "list_of_orders": [{"order": "the ground state's order (spins opposed in all of the V–V pairs at 3.04 Å, none at 4.54 Å and half at 9.23 Å)", "energy_meV_per_magnetic_atom": -1.8}, {"order": "spins opposed in all of the V–V pairs at 3.04 Å, all at 4.54 Å and none at 9.23 Å", "energy_meV_per_magnetic_atom": -1.5}, {"order": "spins opposed in all of the V–V pairs at 3.04 Å, all at 4.54 Å and all at 9.23 Å", "energy_meV_per_magnetic_atom": -1.5}, {"order": "spins opposed in all of the V–V pairs at 3.04 Å, all at 4.54 Å and half at 9.23 Å", "energy_meV_per_magnetic_atom": -1.5}, {"order": "parallel spins", "energy_meV_per_magnetic_atom": 0}]}, "ground_state": {"method": "r²SCAN+U", "program": "dft", "energy_above_hull_meV_per_atom": 15}, "notes_on_the_results": {"notes": ["By their coarse meshes of k-points, the list's energies can be several meV off.", "Spins are opposed in all of the V–V pairs at 3.03 Å. The spins form (011) layers 1.2 to 3.5 Å apart, two up and two down.", "This is the lowest state found from 16 collinear starts. The list's distances and energies, per V, are from rougher runs with fewer k-points, on the structure relaxed from parallel spins. With the two compared states relaxed and with the full k-points, this state lies 3.1 meV per V below parallel spins. The list leaves out further states, from −1.0 up.", "The electrons with a U may settle in several states, and this is the lowest that a search found in this cell."]}}